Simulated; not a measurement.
{"formula": "CsDyS4", "space_group": "P4/nbm", "property": "point defect", "of": {"defect": "Dy vacancy"}, "method": {"name": "r²SCAN+rVV10 supercell at one k-point, searched from several starting structures in PBEsol, corrected for its size, and set against HSE06's band edges", "program": "VASP 6.6.1, with our DFT code for the band edges and the permittivity, and pydefect 0.10.1 for the correction"}, "notes": ["Charges from +3 to −3 were calculated, in a supercell of 48 atoms whose images lie 11.9 Å apart. There, at one mean-value k-point, away from Γ, VASP relaxed 20 defect structures with PBEsol, and then, with r²SCAN+rVV10, the best at each charge that the defect held. A relaxation stops, often at its first step in the second functional, once it is predicted to gain under 4 meV more in the first or 8 meV in the second, and that gain is counted. One that runs out of steps may have up to 50 meV left. The size correction (after Kumagai and Oba) uses a static permittivity of 7.0 to 10.0 by axis.", "Two or more of the vacancy's holes can bond the anions around it in many ways, and the search began from few of those. In our tests on cations' vacancies a wider one lowered some states by over 1 eV, and changed the stable charges of 25 of 38, mostly by adding a positive one low in the gap. So at the charges that hold that many holes the energy may be too high, and a stable charge or a level may be missing or wrong. Whether a charge more positive than −2 is stable isn't known, since that turns on an energy that this method can't give.", "The remaining notes are on the crystal's structure and ground state.", "Dy is calculated as trivalent, with its 4f electrons held in the core, so their moment and levels are left out. Its PAW file is pslibrary's, regenerated with an added f projector that was set by agreement with VASP.", "The gap in r²SCAN+rVV10 is typically 20 to 30% too narrow, by our tests."], "caution": "Some of these results are doubtful; see the notes after them.", "values": {"host_band_gap_eV": 1.99, "stable_charges": [-2, -3], "further_charges_may_be_stable": true, "transition_levels": [{"charges": "-2/-3", "above_valence_band_eV": null, "below_conduction_band_eV": null}], "formation_energy_with_fermi_level_at_valence_band_top_eV": {"-2": null, "-3": 4.26}, "formation_energy_with_fermi_level_in_mid_gap_eV": 1.27, "growth_for_these_energies": {"favours_the_defect": "most", "chemical_potentials_from_elements_at_0_K_eV": {"Dy": -6.03}, "in_equilibrium_with": ["solid Cs₂S₅ from the Materials Project", "solid Dy₆S₁₁ (structure by analogy)", "solid CsDyS₂ from the Materials Project"]}}, "structure": {"origin_choice": 2, "cell": {"a": 5.931, "c": 8.568}, "sites": [["Cs", "2a", 0.25, 0.25, 0], ["Dy", "2b", 0.25, 0.25, 0.5], ["S", "8m", 0.1245, 0.8755, 0.3125]], "relaxed_in": "r²SCAN+rVV10", "starting_structure": "a calculated one from the Alexandria database"}, "ground_state": {"method": "r²SCAN+rVV10", "program": "our DFT code", "energy_above_hull_meV_per_atom": 2, "magnetic_order_without_4f_moments": "none"}, "notes_on_the_results": {"notes": ["Aligned by the mean electrostatic potential, HSE06's valence-band top lies 0.34 eV below r²SCAN+rVV10's, and its conduction-band bottom 0.28 eV above r²SCAN+rVV10's, whose gap is 1.37 eV with the supercell's settings. The 4f electrons of Dy are held in the core, so any band edge, level or trapping that they would bring is left out. Unless it is said below, a deep level stays put while those edges move, so its depth changes by that edge's shift.", "The level (−2/−3) isn't settled: at a charge of −2, no state was found that holds its hole, but with a calculated band mass of 0.49 free-electron masses that would be bound too tightly for a hydrogen-like model. It isn't known whether the defect can turn positive.", "At a charge of −3, its 8 nearest S (at first 2.84 Å away) move about 0.15 Å outwards.", "These energies put the crystal 2 meV per atom above its competing phases of other formulas, which is within the functional's error, so it is taken as level with them, which narrows the chemical potentials' range or fixes them.", "These further numbers aren't settled. With a calculated band mass of 0.49 free-electron masses, a hydrogen-like model would bind the hole at a charge of −2 by roughly 0.75 eV, though it doesn't hold for so tight an orbit.", "These numbers aren't settled, and are only for information. With the Fermi level at the valence-band top, the formation energy came out at 3.68 eV or less at a charge of 0, 3.76 eV or less at −1 and 4.01 eV or less at −2. A bound isn't a run's energy, but that of the next charge with a weakly bound carrier added.", "With the Fermi level less than 0.57 eV below the conduction-band bottom its energy is below zero, so it would form until it had pushed the Fermi level back.", "The size correction reaches 2.2 eV, so the energy at a charge of −3 is less sure."], "on_the_method": {"known_error": "This sort of defect wasn't checked systematically, but donors' levels deeper than 0.1 eV were 0.4 eV from measured ones on average, and anion vacancies' 0.6 eV; formation energies were 0.5 eV off for Schottky and Frenkel pairs, nearly all in halides, and a like calculation of neutral oxygen vacancies was 0.8 eV off."}}, "run_times": {"this_property": ["Our DFT code, r²SCAN single point, 2 runs (12 atoms): 5 s (36 k-points) and 10 s (150 k-points) on 4 vCPUs (AMD EPYC).", "Our DFT code, r²SCAN single point with band energies (12 atoms, 36 k-points, bands at 65 k-points): 7 s on 16 vCPUs (AMD EPYC).", "Our DFT code, r²SCAN single point with band energies, 2 runs (12 atoms): 7 s (36 k-points, bands at 17 k-points) and 8 s (64 k-points, bands at 4 k-points) on 4 vCPUs (AMD EPYC).", "Our DFT code, HSE06 single point with band energies (12 atoms, 64 k-points, bands at 1 k-point): 84 s on 16 vCPUs (AMD EPYC).", "Our DFT code, r²SCAN DFPT Γ-point phonons, permittivity and Born charges with their ground state (12 atoms, 64 k-points, 64-point k-mesh for the field's response in a reduced basis, 672-point k-mesh for the sum of the electric susceptibility): 3.4 min on 16 vCPUs (AMD EPYC).", "pydefect, finite-size charge corrections, 22 runs: 1 to 3 s each on 4 vCPUs (AMD EPYC), summing to 49 s.", "Its runs, timed or not, include those on the perfect crystal, and any on an element, but not those behind its hull of competing phases."]}}